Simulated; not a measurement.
{"formula": "CaTi3(BO3)4", "space_group": "C2", "property": "Bader charges", "method": {"name": "r²SCAN+U (U = 1.4 eV on Ti), with Bader's analysis of the density", "program": "our DFT code", "known_error": "In our tests on over 100 crystals, our DFT code's and VASP's mean charges of an element differed by 0.01 e in the median, and by about 0.3 e at most, in perchlorates, where our DFT code's match a calculation with all the electrons."}, "notes": ["Sites are numbered by element in the order of the structure's list, and are given only where an element's atoms differ by 0.05 e or more.", "A Bader charge is not an oxidation state: in a salt it's usually smaller, and in an alloy it also counts how the atoms share the space.", "Our own script averages the atoms' charges, and gives any maximum of the density on a bond between two like atoms of a non-metal or metalloid to those atoms.", "The remaining notes are on the crystal's structure and ground state.", "r²SCAN+U can choose the wrong magnetic order, or give one to a crystal that really has none.", "A U can give moments to a compound with one d electron that really has none, as it does the metal SrVO₃, and VO₂, whose ions really pair.", "With a U, an order of the d orbitals can distort a crystal far more than it really does."], "caution": "The crystal's structure or ground state is in some doubt; see the notes after the results.", "values": {"mean_charges_e": {"Ca": 1.66, "Ti": 2.25, "B": 2.43, "O": -1.51}, "charges_of_unlike_sites_e": {"Ti1": 2.46, "Ti2": 2.14, "O1": -1.53, "O2": -1.53, "O3": -1.48, "O4": -1.54, "O5": -1.54, "O6": -1.46, "O7": -1.51}, "mean_basin_volumes_Å3": {"Ca": 12.1, "Ti": 7.8, "B": 1.5, "O": 13.7}}, "structure": {"cell": {"a": 7.598, "b": 9.569, "c": 6.117, "beta": 112.7}, "sites": [["Ca", "2a", 0, 0, 0], ["Ti", "2a", 0, 0.4435, 0], ["Ti", "4c", 0.2248, 0.7671, 0.5489], ["B", "2b", 0, 0.0457, 0.5], ["B", "2b", 0, 0.4917, 0.5], ["B", "4c", 0.2197, 0.72, 0.0553], ["O", "2b", 0, 0.6331, 0.5], ["O", "2b", 0, 0.9013, 0.5], ["O", "4c", 0.0592, 0.4198, 0.3442], ["O", "4c", 0.0865, 0.1126, 0.3708], ["O", "4c", 0.1702, 0.7973, 0.2076], ["O", "4c", 0.193, 0.5763, 0.0296], ["O", "4c", 0.1973, 0.2854, 0.0829]], "relaxed_in": "r²SCAN+U (U = 1.4 eV on Ti)", "starting_structure": "a calculated one from the Alexandria database"}, "ground_state": {"method": "r²SCAN+U", "program": "our DFT code", "energy_above_hull_meV_per_atom": 13, "magnetic_order": "antiferromagnetic", "kind_of_order_is_decided_in_this_method": false}, "notes_on_the_results": {"notes": ["The remaining notes are on the crystal's structure and ground state.", "The crystal's relaxation began in space group R32 with 20 atoms in the primitive cell, and didn't keep that symmetry.", "Against the structure on which the magnetic orders were first compared, the lowest one's relaxation shifts atoms by up to 0.10 Å."]}, "run_times": {"this_property": ["Our DFT code, r²SCAN+U single point with Bader charges (40 atoms, 256 k-points, spin-polarised): 5.5 min on 16 vCPUs (AMD EPYC)."]}}